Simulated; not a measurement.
{"formula": "CsTlRe2O8", "space_group": "P-3m1", "property": "Bader charges", "method": {"name": "r²SCAN+rVV10, with Bader's analysis of the density", "program": "our DFT code", "known_error": "In our tests on over 100 crystals, our DFT code's and VASP's mean charges of an element differed by 0.01 e in the median, and by about 0.3 e at most, in perchlorates, where our DFT code's match a calculation with all the electrons."}, "notes": ["A Bader charge is not an oxidation state: in a salt it's usually smaller, and in an alloy it also counts how the atoms share the space.", "Our own script averages the atoms' charges, and gives any maximum of the density on a bond between two like atoms of a non-metal or metalloid to those atoms.", "The values leave out spin–orbit coupling.", "The remaining notes are on the crystal's structure and ground state.", "The gap in r²SCAN+rVV10 is typically 20 to 30% too narrow, by our tests."], "structure": {"cell": {"a": 6.165, "c": 8.836}, "sites": [["Cs", "1a", 0, 0, 0], ["Tl", "1b", 0, 0, 0.5], ["Re", "2d", "1/3", "2/3", 0.2079], ["O", "2d", "1/3", "2/3", 0.0124], ["O", "6i", 0.1803, 0.8197, 0.2723]], "relaxed_in": "r²SCAN+rVV10", "starting_structure": "a calculated one from the Alexandria database"}, "values": {"mean_charges_e": {"Cs": 0.92, "Tl": 0.9, "Re": 2.9, "O": -0.95}, "mean_basin_volumes_Å3": {"Cs": 34.6, "Tl": 31.0, "Re": 12.4, "O": 19.6}}, "ground_state": {"method": "r²SCAN+rVV10", "program": "our DFT code", "energy_above_hull_meV_per_atom": 71, "magnetic_order": "none"}, "notes_on_the_results": {"notes": ["The basins leave out 15% of the cell, where the density is under 0.001 electrons per bohr³."]}, "run_times": {"this_property": ["Our DFT code, r²SCAN+rVV10 single point with Bader charges (12 atoms, 144 k-points): 27 s on 4 vCPUs (Intel Xeon)."]}}